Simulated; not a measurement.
{"series": "CCHCHC(O)CHC*, on the clean faces of conductors", "what_changes": "the face", "about": "These values are gathered from the members' own records, and the series may have further members that aren't given here. A pair of members is compared in the methods that have both. The methods disagree on it if two put it in opposite orders, each by more than any stated margin, and it's otherwise too close to tell if one is within that margin. Signs are counted likewise. A percentage is null where the mean size is within the margin. Agreement between methods doesn't show that they're right.", "quantities": [{"quantity": "the energy of 6 CH4(g) + H2O(g) → CCHCHC(O)CHC* + 11.5 H2(g), in eV", "methods_and_checks": ["Plane-wave PAW DFT. rev-vdW-DF2 made the structures and vibrations, from starts that learned potentials proposed, and r²SCAN+rVV10, optB88-vdW and RPBE are single points on those structures. optB88-vdW is close kin to rev-vdW-DF2, so their agreement shows little, and RPBE has no dispersion, so it binds large fragments too weakly. A star marks what is adsorbed. Each fragment is alone in its cell on a clean face, where a film that grows is crowded and rough. Energies are electronic, with no zero-point energy unless they say so. Against 9 binding energies of H, O and small molecules on Ru, Rh and Ir, derived from measurements, the mean absolute error was 0.33 eV (29% of the mean size) in rev-vdW-DF2, 0.49 (43%) in r²SCAN+rVV10, 0.33 (29%) in optB88-vdW and 0.29 (25%) in RPBE. In rev-vdW-DF2, all of them were too strong. RPBE's error is mostly that of NH₃ and two alkanes, which it binds too weakly or not at all. In rev-vdW-DF2, 7 differences between them of over 0.2 eV (0.61 on average) were 25% off, and 100% had the right sign. So rev-vdW-DF2 missed our pass mark (0.2 eV and 25%, with differences under 50% off and 85% right in sign). Trends between faces are barely tested. No measured case had a halogen, a precursor or a large ligand, or was on Mo or a compound."], "members": [{"member": "Mo(110)", "rev-vdW-DF2": 4.23, "r²SCAN+rVV10": 4.86, "optB88-vdW": 4.29, "RPBE": 6.7}, {"member": "Rh(111)", "rev-vdW-DF2": 6.71, "r²SCAN+rVV10": 7.26, "optB88-vdW": 6.86, "RPBE": 9.24}, {"member": "Ru(10-15)", "rev-vdW-DF2": 5.4, "r²SCAN+rVV10": 6.06, "optB88-vdW": 5.53, "RPBE": 8.12}], "agreement": {"margin": 0.05, "all methods but RPBE": {"on_each_member's_sign": {"agree": 3, "disagree": 0}, "on_each_pair's_order": {"agree": 3, "disagree": 0}}, "all methods": {"on_each_member's_sign": {"agree": 3, "disagree": 0}, "on_each_pair's_order": {"agree": 3, "disagree": 0}}, "r²SCAN+rVV10 against rev-vdW-DF2": {"on_each_member's_sign": {"agree": 3, "disagree": 0}, "on_each_pair's_order": {"agree": 3, "disagree": 0}, "mean_difference": 0.613, "mean_absolute_difference_as_percent_of_the_mean_size": 11.3, "mean_absolute_difference_in_changes_between_members_as_percent_of_their_mean_size": 4.4}, "optB88-vdW against rev-vdW-DF2": {"on_each_member's_sign": {"agree": 3, "disagree": 0}, "on_each_pair's_order": {"agree": 3, "disagree": 0}, "mean_difference": 0.113, "mean_absolute_difference_as_percent_of_the_mean_size": 2.1, "mean_absolute_difference_in_changes_between_members_as_percent_of_their_mean_size": 3.6}, "RPBE against rev-vdW-DF2": {"on_each_member's_sign": {"agree": 3, "disagree": 0}, "on_each_pair's_order": {"agree": 3, "disagree": 0}, "mean_difference": 2.57, "mean_absolute_difference_as_percent_of_the_mean_size": 47.2, "mean_absolute_difference_in_changes_between_members_as_percent_of_their_mean_size": 10.1}}}]}